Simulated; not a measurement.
{"formula": "SnF4", "space_group": "I4/mmm", "property": "relaxed structure and ground state", "method": {"name": "PBE", "program": "dft", "in_general": "The crystal is relaxed with density functional theory in a plane-wave PAW code, using PBE, a GGA functional, with spin. DFT starts from a learned potential's guess (PET-MAD or PET-OMat) where that lies near the starting structure, and from the starting structure too where the guess goes far. A few collinear magnetic orders are tried wherever a moment survives, and the relaxation keeps the starting symmetry unless such an order lowers it. All this is at 0 K, for perfectly ordered crystals, without zero-point energy, spin–orbit coupling, a Hubbard U or long-range dispersion forces."}, "values": {"volume_Å3_per_atom": 15.26, "density_g_per_cm3": 4.24, "formation_energy_eV_per_atom": -2.353, "band_gap_eV": 3.26, "least_direct_gap_eV": 3.52, "magnetic_order": "none"}, "structure": {"cell": {"a": 4.161, "c": 8.81}, "sites": [["Sn", "2a", 0, 0, 0], ["F", "4c", 0, 0.5, 0], ["F", "4e", 0, 0, 0.2155]], "relaxed_in": "PBE", "starting_structure": "a measured one from the Crystallography Open Database", "before_relaxation": {"space_group": "I4/mmm", "cell": {"a": 4.05, "c": 7.93}, "sites": [["Sn", "2a", 0, 0, 0], ["F", "4c", 0, 0.5, 0], ["F", "4e", 0, 0, 0.237]]}}, "measured": ["Measured at an unlisted temperature: a = 4.050 Å and c = 7.930 Å (Naturwissenschaften 49, 254, 1962; COD 1528582). The relaxed volume is 17.3% larger. In the measured cell, the relaxed fractional coordinates put every atom within 0.17 Å of its measured place."], "notes_on_the_results": {"notes": ["Relaxed SnF₄: space group I4/mmm, 5 atoms in the primitive cell, 15.26 Å³ per atom, 4.24 g/cm³", "Neighbours: Sn has 6 F (2 at 1.90 and 4 at 2.08 Å) [SnF₆ octahedron]. F1 has 2 Sn at 2.08 Å (180° apart). F2 has 1 Sn at 1.90 Å.", "The strongest bonds, judged by their lengths, form layers, and the shortest contact between those is F–F at 3.00 Å.", "Formation energy: −2.353 eV per atom, from grey Sn (space group Fd-3m) and F₂ molecules.", "Magnetism: no moments survive from a start with parallel spins.", "Band gap (PBE): 3.26 eV, indirect, from the zone-boundary point k = (0.5, 0.5, 0) to Γ. The least direct gap is 3.52 eV, at Γ. Here k is in the reciprocal axes of the conventional cell."]}, "run_times": {"this_calculation": ["PBE single point (5 atoms, 128 k-points, spin-polarised): 4 s on 4 vCPUs (AMD EPYC).", "PBE relaxation, 3 runs (5 atoms): from 4 s (128 k-points, 2 steps) to 7 s (128 k-points, 11 steps) on 4 vCPUs (AMD EPYC), summing to 15 s.", "PBE single point with band energies, 2 runs (5 atoms, 128 k-points): 4 s (bands at 90 k-points) and 5 s (bands at 7 k-points) on 4 vCPUs.", "Together these used 1.9 vCPU-minutes."]}}